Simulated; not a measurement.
{"formula": "CaYRhGe2", "space_group": "C2/m", "property": "relaxed structure and formation energy", "method": {"name": "r²SCAN", "program": "dft", "known_error": "On alloys and other crystals with few anions or none in our tests, it missed measured formation enthalpies by 0.05 eV per atom and volumes by 1.5% on average. Its competing phases and elements may have used any of our builds. Put on one zero, their energies agreed within 0.13 meV per atom in nine of ten, but about one magnetic run in fifty ended in another state."}, "notes": ["DFT took every step of the relaxation. No distortion of lower symmetry was looked for, except any that an order of spins or orbitals brings, so the crystal may be unstable against one.", "The hull is built from a list of measured and predicted phases of these elements, in the same method. Most of those were relaxed by a learned potential and then loosely by DFT, which in a few left the potential's cell as it was.", "In our tests the cohesive energies of 22 transition metals missed by 0.4 eV per atom on average, and a compound carries its elements' errors in proportion.", "The states at the Fermi level are averaged over about 0.1 eV.", "A label such as Ge1 counts that element's sites, in the structure's order.", "The formation energy is relative to fcc Ca, hcp Y (ferromagnetic in r²SCAN, unlike the real metal; the moments lower that metal by about 40 meV per Y atom), fcc Rh and diamond Ge.", "Our list of phases has no other structure of this formula, so none was compared."], "caution": "Some of these results are doubtful; see the notes after them.", "values": {"formation_energy_eV_per_atom": -0.884, "energy_above_hull_meV_per_atom": 49, "cohesive_energy_eV_per_atom": 4.76, "band_gap_eV": 0.0, "states_at_fermi_level_per_eV_per_atom": 0.41, "unenhanced_sommerfeld_coefficient_mJ_per_K2_per_mol_of_atoms": 0.96, "density_g_per_cm3": 5.97, "volume_Å3_per_atom": 21.0, "magnetic_order": "none", "dimensions_of_bonding": 3, "is_polar": false, "nearest_neighbours_Å": {"Rh–Ge": 2.47, "Ge–Ge": 2.58, "Y–Ge": 3.01, "Ca–Ge": 3.03}, "neighbours": {"Ca": "7 Ge at 3.03 to 3.27 Å, 4 Rh (1 at 3.06, 2 at 3.11 and 1 at 3.30 Å), 1 Ca at 3.56 Å and 3 Y (1 at 3.57 and 2 at 3.75 Å)", "Y": "6 Ge at 3.01 to 3.14 Å, 2 Rh at 3.07 Å, 3 Ca (1 at 3.57 and 2 at 3.75 Å) and 3 Y (1 at 3.58 and 2 at 3.91 Å)", "Rh": "4 Ge (2 at 2.47, 1 at 2.59 and 1 at 2.66 Å), 4 Ca (1 at 3.06, 2 at 3.11 and 1 at 3.30 Å) and 2 Y at 3.07 Å", "Ge1": "3 Rh (2 at 2.47 and 1 at 2.66 Å), 1 Ge at 2.93 Å, 1 Y at 3.01 Å and 5 Ca (2 at 3.03, 2 at 3.24 and 1 at 3.27 Å)", "Ge2": "1 Ge at 2.58 Å, 1 Rh at 2.59 Å (Ge–Ge–Rh 109°), 2 Ca at 3.04 Å and 5 Y (2 at 3.05, 2 at 3.08 and 1 at 3.14 Å)"}, "shortest_distances_of_other_pairs_Å": {"Rh–Rh": 3.73}, "lowest_mixture_of_other_formulas": [{"formula": "YRhGe", "space_group": "Pnma", "share_of_atoms": 0.6, "formation_energy_eV_per_atom": -1.051, "structure_is_from": "the Materials Project"}, {"formula": "CaGe", "space_group": "Cmcm", "share_of_atoms": 0.4, "formation_energy_eV_per_atom": -0.757, "structure_is_from": "the Materials Project"}], "energy_above_that_mixture_meV_per_atom": 49}, "structure": {"cell": {"a": 10.657, "b": 4.259, "c": 10.418, "beta": 117.36}, "sites": [["Ca", "4i", 0.0046, 0, 0.3315], ["Y", "4i", 0.1863, 0, 0.1163], ["Rh", "4i", 0.2775, 0, 0.6575], ["Ge", "4i", 0.3459, 0, 0.4415], ["Ge", "4i", 0.4798, 0, 0.1128]], "relaxed_in": "r²SCAN", "before_relaxation": {"source": "a calculated one from the Open Quantum Materials Database", "space_group": "C2/m", "cell": {"a": 10.681, "b": 4.293, "c": 10.437, "beta": 117.52}, "sites": [["Ca", "4i", 0.0046, 0, 0.3297], ["Y", "4i", 0.1874, 0, 0.1152], ["Rh", "4i", 0.2769, 0, 0.6549], ["Ge", "4i", 0.3499, 0, 0.4419], ["Ge", "4i", 0.4798, 0, 0.113]]}}, "notes_on_the_results": {"notes": ["Started from a learned potential's guess instead, DFT relaxes the crystal into another form, which isn't clearly lower.", "No lower state came from starting with parallel or opposed spins."]}, "run_times": {"relaxation_and_ground_state": ["The learned potential PET-MAD, first guess at the structure, which DFT may not use (10 atoms): 12 s on 4 vCPUs (AMD EPYC).", "r²SCAN single point, 5 runs (10 atoms): from 17 s (200 k-points, light settings) to 34 s (192 k-points, light settings) on 4 vCPUs, summing to 2.1 min.", "r²SCAN single point, 18 runs: from 10 s to 35 s (both of those: 10 atoms, 160 k-points, spin-polarised, light settings) on 16 vCPUs, summing to 5.9 min.", "r²SCAN relaxation, 3 runs (10 atoms): from 9 s (100 k-points, 5 steps) to 15 s (200 k-points, 4 steps) on 16 vCPUs (AMD EPYC), summing to 37 s.", "r²SCAN single point with band energies (10 atoms, 240 k-points, bands at 283 k-points): 17 s on 16 vCPUs (AMD EPYC).", "Together these used 2.0 vCPU-hours."]}}